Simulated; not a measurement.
{"formula": "TlPbTeI", "space_group": "R3m", "property": "Bader charges", "method": {"name": "r²SCAN+rVV10, with Bader's analysis of the density", "program": "our DFT code", "known_error": "In our tests on over 100 crystals, our DFT code's and VASP's mean charges of an element differed by 0.01 e in the median, and by about 0.3 e at most, in perchlorates, where our DFT code's match a calculation with all the electrons."}, "notes": ["A Bader charge is not an oxidation state: in a salt it's usually smaller, and in an alloy it also counts how the atoms share the space.", "Our own script averages the atoms' charges, and gives any maximum of the density on a bond between two like atoms of a non-metal or metalloid to those atoms.", "The values leave out spin–orbit coupling.", "The remaining notes are on the crystal's structure and ground state.", "The ground state's two gaps alone don't show whether spin–orbit coupling has inverted the bands.", "Without spin–orbit coupling, the gap in r²SCAN+rVV10 of a compound of Pb, Bi or Po can be far wider than the real one, as it is in PbTe and Bi₂Te₃.", "With spin–orbit coupling a gap in r²SCAN+rVV10 is usually too narrow, unless the bands are inverted, so it needn't be nearer the real one than the gap without."], "values": {"mean_charges_e": {"Tl": 0.53, "Pb": 0.82, "Te": -0.77, "I": -0.58}, "mean_basin_volumes_Å3": {"Tl": 34.1, "Pb": 28.4, "Te": 42.7, "I": 47.0}}, "structure": {"cell": {"a": 4.586, "c": 25.068}, "sites": [["Tl", "3a", 0, 0, 0], ["Pb", "3a", 0, 0, 0.1818], ["Te", "3a", 0, 0, 0.582], ["I", "3a", 0, 0, 0.7614]], "relaxed_in": "r²SCAN+rVV10", "starting_structure": "a calculated one from the Alexandria database"}, "ground_state": {"method": "r²SCAN+rVV10", "program": "our DFT code", "energy_above_hull_meV_per_atom": 51, "magnetic_order": "none"}, "run_times": {"this_property": ["Our DFT code, r²SCAN+rVV10 single point with Bader charges (4 atoms, 256 k-points): 19 s on 4 vCPUs (Intel Xeon)."]}}